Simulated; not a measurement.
{"what": "The least recoil energy that knocks Ge off a surface, as in sputtering and in the ion step of plasma atomic layer etching", "surface": "Ge(111), with one H on each top Ge atom", "kick": "It's given to the Ge atom, along the outward normal.", "series": "Other records change the material, its ending, the modifier, its coverage, the kicked atoms or the angle.", "method": "Born–Oppenheimer molecular dynamics in plane-wave PAW DFT, with r²SCAN in VASP, a cutoff of 400 eV and no dipole correction. It has a shifted 2×2 mesh, Gaussian smearing of 0.08 eV, whose free energy it follows, and the PAW files Ge and H.", "search": "The kicked atoms are given one common velocity, and the rest start still, at 0 K. Velocity Verlet moves them on VASP's forces, with no thermostat and a time step that keeps each move under about 0.1 Å. As bonds stretch, the electrons are solved again from spin-polarised starts, and a lower state is taken. A trial near the threshold then goes back to about where that state became the lower. The energy that it still gains is added to the outward motion of the kicked atoms and their ligands. A trial ends once the leading atom has turned back, or has come clear, with whatever it carries, by 2.5 Å more than the covalent radii's sum and at least 4 Å, or by 0.8 Å less once it's over the whole slab and pulled by under 0.2 eV/Å. One that does neither in 1.6 ps or 700 steps, or that nears the slab's next image, counts as not leaving. One that is clear counts as leaving if it has energy to spare. That is its kinetic energy along the normal, less the binding that remains and the numerical drift of the total energy, of which a hot molecule, or one with atoms that weren't kicked, is charged only its rise's share. The binding comes from the slab and the fragment calculated apart, each neutral and as it stands. Kicks are tried until one that takes it off and one that doesn't lie within 6%. That assumes that a stronger kick never does less, which can fail where the atom runs into others or can take them with it. Where that seemed likely, a weaker kick was tried too.", "limits": "This is one site and one direction, and counts only the first flight. What leaves is taken to be neutral, and the electrons stay in their lowest state that was found. Their total spin is free to change, which a real flight may be too quick for, and would then cost more. There are no vibrations, which would spread the threshold, and no spin–orbit coupling, which would lower it for a heavy open-shell atom. It isn't the ion energy at which sputtering begins, since an ion passes on only part of its energy, and that has to be turned outwards.", "check_against_measurements": "Three thresholds in r²SCAN were checked against electron-beam damage. A threshold's largest part is the energy to free an atom, which was checked by 24 elements' cohesive energies, without zero-point or spin–orbit terms. In r²SCAN those are a mean of 0.36 eV (6%) off, and the differences between elements 0.51 eV (25%), of which 94% have the right sign. The three thresholds meet the marks that were set beforehand, but those differences miss theirs, of 20%, so a comparison between elemental solids is rough. Ge's own cohesive energy is 3.89 eV, 0.8% over its sublimation enthalpy at 298 K (CODATA, 1989). Its bonds to other elements weren't checked.", "slab": "Ge₅₄H₁₈, over 125 Å². The slab was cut from the bulk crystal, with 3 bilayers and an H-capped back. The lowest bilayer and its H are held. Its lattice is r²SCAN+rVV10's, from our DFT code. Its free atoms were relaxed in r²SCAN in VASP, to a largest force of 0.03 eV/Å.", "threshold_in_r²SCAN": {"eV": 10.8, "between_eV": [10.54, 11.12], "found": "as the middle of those two kicks, to within 2.7%", "the_Ge_leaves_just_above_it_as": "Ge", "ratio_to_the_frozen_removal_energy": 1.4}, "the_kicked_atoms": {"about": "In r²SCAN, before the kick. Bonds are judged by distance, up to 1.25 times the covalent radii's sum, but none is counted between a compound's cations, and only one for an H on a non-metal.", "kicked_mass_Da": 72.6, "depth_of_the_Ge_under_the_highest_atom_Å": 2.34, "bonds_to_the_rest_Å": {"Ge–Ge": [2.44, 2.44, 2.44, 2.45]}, "the_slab's_gap_on_these_k_points_eV": 1.52}, "frozen_removal_energy": {"about": "The energy to take the kicked atoms far away with every atom frozen, theirs and the slab's, as single points on the r²SCAN structure. The slab and the free atoms are each neutral, and each the lowest that a few starting spins led to. The other methods start from r²SCAN's electronic states, and only rVV10 has long-range dispersion. Nothing relaxes, so it's more than a desorption energy.", "eV": {"r²SCAN": 7.73, "r²SCAN+rVV10": 7.9, "PBEsol": 7.66, "RPBE": 6.48, "HSE06": 7.92}, "the_methods": "agree that it costs energy", "spread_eV": 1.44, "spread_%_of_r²SCAN's": 18.7, "moments_in_r²SCAN_μB": {"free Ge": 2, "the slab that is left": 1.0}, "note": "A level of the slab's is partly filled, by the smearing or at only some k-points, so its moment isn't an isolated vacancy's."}, "trials_in_r²SCAN": [{"kick_eV": 10.54, "outcome": "the Ge turned back", "after_fs": 296, "steps_calculated": 140, "highest_rise_Å": 5.29, "gained_by_changes_of_spin_state_eV": 0.01, "drift_of_the_total_energy_%_of_the_kick": 0.2}, {"kick_eV": 11.12, "outcome": "Ge leaves", "after_fs": 208, "steps_calculated": 101, "highest_rise_Å": 5.95, "kinetic_energy_along_the_normal_eV": 0.66, "binding_that_remains_eV": 0.12, "spare_eV": 0.5, "gained_by_changes_of_spin_state_eV": 0.01, "drift_of_the_total_energy_%_of_the_kick": 0.4}], "the_slowest_flight_that_left": {"about": "In r²SCAN, after the kick of 11.12 eV. The rise, the kinetic energy and the pull are along the normal, for the centre of mass of the kicked atoms with any ligands that hung on them, less any that have broken away. Their moment is that within the PAW spheres, which hold only part of it.", "columns": ["fs", "rise_Å", "kinetic_energy_eV", "the_cell's_potential_energy_eV", "pull_back_eV_per_Å", "moment_μB"], "rows": [[9.72, 0.52, 10.08, 1.0, 2.95, 0.0], [20.49, 1.06, 8.74, 1.97, 1.79, 0.0], [29.98, 1.5, 8.17, 2.46, 0.91, 0.22], [41.74, 2.04, 7.57, 3.22, 1.34, 0.06], [54.09, 2.58, 6.55, 4.13, 2.57, 0.01], [65.04, 3.01, 5.31, 5.2, 3.01, 0.02], [80.44, 3.55, 3.73, 6.45, 2.89, 0.08], [98.04, 4.05, 2.47, 7.54, 2.17, 0.46], [117.84, 4.5, 1.66, 8.33, 1.33, 0.61], [144.24, 5.01, 1.14, 9.09, 0.83, 0.68], [177.24, 5.53, 0.8, 9.65, 0.46, 0.71]], "hardest_pull_eV_per_Å": 3.01, "at_a_rise_of_Å": 3.01, "as_Ge_comes_clear": {"angle_from_the_normal_deg": 8, "kinetic_energy_of_its_sideways_motion_eV": 0.01, "kinetic_energy_of_the_slab_eV": 0.6, "largest_move_of_an_atom_of_the_slab_Å": 1.47}}, "least_energy_of_a_particle_that_could_give_the_kick": {"about": "By the kinematics of one elastic head-on collision, from the r²SCAN threshold. They hold only for one direct hit from behind the atom, as by an electron that has crossed a thin foil, and aren't thresholds for a plasma's ions.", "an_ion_eV": {"He": 54.7, "Ne": 15.9, "Ar": 11.8, "Kr": 10.9, "Xe": 11.8}, "an_electron_keV": 281.0}, "tests_of_the_method": {"The frozen removal energy in r²SCAN on a Γ-centred 3×3 mesh": {"eV": 7.64, "difference_eV": -0.09, "difference_%": -1.2}}, "structure": {"about": "In Å, with atoms counted from 0.", "cell": [[12.0, 0.0, 0.0], [-6.0, 10.392, 0.0], [0.0, 0.0, 24.4]], "symbols": ["Ge", "Ge", "Ge", "Ge", "Ge", "Ge", "Ge", "Ge", "Ge", "Ge", "Ge", "Ge", "Ge", "Ge", "Ge", "Ge", "Ge", "Ge", "Ge", "Ge", "Ge", "Ge", "Ge", "Ge", "Ge", "Ge", "Ge", "Ge", "Ge", "Ge", "Ge", "Ge", "Ge", "Ge", "Ge", "Ge", "Ge", "Ge", "Ge", "Ge", "Ge", "Ge", "Ge", "Ge", "Ge", "Ge", "Ge", "Ge", "Ge", "Ge", "Ge", "Ge", "Ge", "Ge", "H", "H", "H", "H", "H", "H", "H", "H", "H", "H", "H", "H", "H", "H", "H", "H", "H", "H"], "positions": [[4.0, 0.0, 3.541], [2.0, 3.464, 3.541], [0.0, 6.928, 3.541], [8.0, 0.0, 3.541], [6.0, 3.464, 3.541], [4.0, 6.928, 3.541], [0.0, 0.0, 3.541], [-2.0, 3.464, 3.541], [-4.0, 6.928, 3.541], [0.0, 9.237, 4.358], [4.0, 2.309, 4.358], [2.0, 5.773, 4.358], [4.0, 9.237, 4.358], [8.0, 2.309, 4.358], [6.0, 5.773, 4.358], [-4.0, 9.237, 4.358], [0.0, 2.309, 4.358], [-2.0, 5.773, 4.358], [-0.002, 9.237, 6.801], [3.999, 2.308, 6.802], [1.999, 5.772, 6.802], [3.998, 9.238, 6.802], [7.999, 2.308, 6.802], [5.998, 5.774, 6.801], [-4.002, 9.236, 6.802], [-0.001, 2.31, 6.802], [-2.001, 5.773, 6.802], [1.999, 8.082, 7.628], [6.0, 1.153, 7.629], [3.999, 4.617, 7.628], [5.996, 8.082, 7.628], [9.999, 1.155, 7.628], [7.998, 4.618, 7.628], [-2.001, 8.083, 7.628], [1.998, 1.154, 7.628], [-0.002, 4.619, 7.629], [2.0, 8.082, 10.076], [6.0, 1.153, 10.077], [4.0, 4.617, 10.077], [5.999, 8.081, 10.076], [10.0, 1.154, 10.077], [7.999, 4.618, 10.076], [-2.0, 8.082, 10.077], [2.0, 1.154, 10.077], [0.0, 4.618, 10.077], [4.0, 6.927, 10.864], [2.002, 10.391, 10.864], [6.001, 3.463, 10.864], [-4.0, 6.927, 10.864], [-5.999, 10.39, 10.864], [-2.0, 3.464, 10.864], [0.001, 6.927, 10.863], [-2.0, 10.391, 10.865], [2.001, 3.463, 10.864], [4.0, 0.0, 2.0], [2.0, 3.464, 2.0], [0.0, 6.928, 2.0], [8.0, 0.0, 2.0], [6.0, 3.464, 2.0], [4.0, 6.928, 2.0], [0.0, 0.0, 2.0], [-2.0, 3.464, 2.0], [-4.0, 6.928, 2.0], [4.004, 6.925, 12.414], [2.005, 10.387, 12.414], [6.006, 3.461, 12.414], [-3.996, 6.924, 12.414], [0.006, -0.004, 12.414], [-1.995, 3.462, 12.414], [0.007, 6.926, 12.414], [-1.995, 10.39, 12.415], [2.005, 3.46, 12.414]], "held_atoms": [0, 1, 2, 3, 4, 5, 6, 7, 8, 9, 10, 11, 12, 13, 14, 15, 16, 17, 54, 55, 56, 57, 58, 59, 60, 61, 62], "kicked_atoms": [36], "direction_of_the_kick": [0, 0, 1], "moves_of_over_0.2_Å_by_the_end_of_the_trial_at_11.12_eV": {"Ge 29": [-0.02, 0.11, 0.2], "Ge 30": [-0.1, -0.05, 0.2], "Ge 31": [-0.08, -0.04, 0.18], "Ge 35": [-0.01, 0.09, 0.18], "Ge 36": [0.19, -0.11, 5.95], "Ge 37": [0.18, -0.12, 0.17], "Ge 38": [-0.03, 0.29, 0.24], "Ge 39": [-0.26, -0.12, 0.24], "Ge 40": [-0.17, -0.12, 0.19], "Ge 42": [0.2, -0.09, 0.17], "Ge 44": [0.02, 0.21, 0.19], "Ge 45": [0.22, -0.12, 1.0], "Ge 46": [0.01, 0.24, 0.83], "Ge 51": [-0.2, -0.12, 0.83], "H 63": [1.19, -0.69, 0.54], "H 64": [-0.04, 1.24, 0.49], "H 69": [-1.09, -0.58, 0.49]}}, "run_times": ["r²SCAN relaxation in VASP (72 atoms): 504 s on 32 vCPUs (AMD EPYC).", "single point in VASP (r²SCAN), 5 runs (71 to 72 atoms): 81 to 971 s each on 32 vCPUs (AMD EPYC, Intel Xeon).", "single points of a free atom or molecule in VASP, in several spin states (r²SCAN) (1 atoms): 32 s on 16 vCPUs (AMD EPYC).", "a leg of a r²SCAN trajectory in VASP, 5 runs (72 atoms): 2,145 to 4,615 s each on 32 vCPUs (AMD EPYC, Intel Xeon).", "single points in VASP (r²SCAN, r²SCAN+rVV10, PBEsol, RPBE), 2 runs (71 to 72 atoms): 136 to 453 s each on 32 vCPUs (AMD EPYC, Intel Xeon).", "single points of a free atom or molecule in VASP, in several spin states (r²SCAN, r²SCAN+rVV10, PBEsol, RPBE) (1 atoms): 58 s on 16 vCPUs (Intel Xeon).", "r²SCAN single point in VASP, with Bader's charges by critic2 (72 atoms): 104 s on 32 vCPUs (AMD EPYC).", "single points in VASP (r²SCAN, HSE06), 2 runs (71 to 72 atoms): 626 to 4,754 s each on 32 vCPUs (AMD EPYC, Intel Xeon).", "single points of a free atom or molecule in VASP, in several spin states (r²SCAN, HSE06) (1 atoms): 72 s on 16 vCPUs (AMD EPYC)."]}